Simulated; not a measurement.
{"formula": "Y6CSe3S2", "space_group": "C2/m", "property": "plasma frequency and Fermi velocity", "method": {"name": "r²SCAN", "program": "The DFT code and BoltzTraP2 26.3.1", "known_error": "In our tests on 28 metals, its plasma frequencies missed the measured ones by 13% in the median and were mostly too high, most of all in the magnets Fe and FeSn, at 1.7 and 2.6 times the measured."}, "notes": ["BoltzTraP2 interpolated the bands from 654 irreducible k-points. The sums over the Fermi surface are at 300 K, without spin–orbit coupling. The plasma frequency is Drude's, unscreened. All electrons are taken to have one mean free path λ, which isn't calculated. Correlations that make electrons heavier are left out."], "structure": {"cell": {"a": 6.796, "b": 11.758, "c": 6.935, "beta": 109.03}, "sites": [["Y", "4i", 0.2337, 0, 0.781], ["Y", "8j", 0.2253, 0.1537, 0.2155], ["C", "2a", 0, 0, 0], ["Se", "2d", 0, 0.5, 0.5], ["Se", "4h", 0, 0.1725, 0.5], ["S", "4g", 0, 0.3339, 0]], "relaxed_in": "r²SCAN", "starting_structure": "a calculated one from the Alexandria database"}, "values": {"plasma_frequency_eV": 3.74, "rms_fermi_velocity_1e5_m_per_s": 5.94, "resistivity_times_mean_free_path_1e-16_ohm_m2": 21.5, "lowest_plasma_frequency_eV": 3.04, "highest_plasma_frequency_eV": 4.06, "resistivity_times_mean_free_path_along_best_axis_1e-16_ohm_m2": 18.2, "resistivity_times_mean_free_path_along_worst_axis_1e-16_ohm_m2": 30.8}, "ground_state": {"method": "r²SCAN", "program": "dft", "energy_above_hull_meV_per_atom": 0, "magnetic_order": "none"}, "notes_on_the_results": {"notes": ["The plasma frequency is 4.06 eV along b, 4.02 along a and 3.04 normal to the ab plane, with a root mean square of 3.74. On their own k-mesh, these sums have 0.33 states per eV and atom at the Fermi level.", "The resistivity times λ is 18.2 × 10⁻¹⁶ Ω m² along b, 19.1 at 2° from a and 30.8 at 2° from the normal to the ab plane, with a harmonic mean of 21.5."]}, "run_times": {"this_property": ["r²SCAN single point with band energies, 5 runs (12 atoms, 192 k-points): from 15 s (bands at 86 k-points) to 40 s (bands at 654 k-points) on 16 vCPUs (AMD EPYC), summing to 2.2 min.", "BoltzTraP2, band interpolation and Boltzmann transport, 3 runs (12 atoms, 4 bands): from 3 s (222 irreducible k-points) to 6 s (86 irreducible k-points) on 4 vCPUs (Intel Xeon), summing to 13 s.", "Together these used 36 vCPU-minutes."]}}